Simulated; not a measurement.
{"formula": "TiSnO3", "space_group": "R-3", "property": "band gap", "method": {"name": "HSE06, without phonons or spin–orbit coupling, but for the values that name the coupling", "program": "dft", "known_error": "In our tests on 31 oxides and halides of Zn, Cd, Ga, In, Ge, Sn or Sb, HSE06's gap was nearly always narrower than the measured one, by 0.55 eV on average."}, "notes": ["HSE06's band edges were sought on its k-mesh, at points where the ground state's bands lie at or near their edges, and where its own levels pointed to a narrower gap. So a place that symmetry doesn't fix is usually taken from those bands, and is only rough.", "The change that spin–orbit coupling makes to the gap is from HSE06 made self-consistent with it.", "Coordinates of k are in the reciprocal axes of the conventional cell."], "values": {"band_gap_eV": 1.89, "gap_type": "indirect", "valence_top_at": "Γ", "conduction_bottom_at": "near k = (0.44, 0.05, 0.03)", "least_direct_gap_eV": 2.35, "least_direct_gap_at": "Γ", "band_gap_with_spin_orbit_eV": 1.88, "least_direct_gap_with_spin_orbit_eV": 2.3}, "measured": ["Measured: band gap 1.82 eV (powder, diffuse reflectance)."], "structure": {"cell": {"a": 5.062, "c": 20.54}, "sites": [["Ti", "6c", 0, 0, 0.1701], ["Sn", "6c", 0, 0, 0.393], ["O", "18f", 0.0012, 0.3555, 0.5519]], "relaxed_in": "r²SCAN+rVV10", "starting_structure": "a calculated one from the Materials Project"}, "ground_state": {"method": "r²SCAN+rVV10", "program": "dft", "energy_above_hull_meV_per_atom": 27, "band_gap_eV": 1.23, "band_gap_with_spin_orbit_eV": 1.22, "magnetic_order": "none"}, "run_times": {"this_property": ["HSE06 single point with band energies, 2 runs (10 atoms): 17 s (25 k-points, bands at 1 k-point) and 2.0 min (108 k-points, bands at 2 k-points) on 16 vCPUs.", "HSE06+SOC single point with band energies (10 atoms, 25 k-points, bands at 1 k-point): 52 s on 16 vCPUs (Intel Xeon).", "Together these used 51 vCPU-minutes."]}}